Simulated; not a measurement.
{"formula": "Ba3AlGe3", "space_group": "Imm2", "property": "plasma frequency and Fermi velocity", "method": {"name": "r²SCAN", "program": "The DFT code and BoltzTraP2 26.3.1", "known_error": "In our tests on 28 metals, its plasma frequencies missed the measured ones by 13% in the median and were mostly too high, most of all in the magnets Fe and FeSn, at 1.7 and 2.6 times the measured."}, "notes": ["BoltzTraP2 interpolated the bands from 484 irreducible k-points. The sums over the Fermi surface are at 300 K, without spin–orbit coupling. The plasma frequency is Drude's, unscreened. All electrons are taken to have one mean free path λ, which isn't calculated. Correlations that make electrons heavier are left out."], "values": {"plasma_frequency_eV": 2.39, "rms_fermi_velocity_1e5_m_per_s": 4.24, "resistivity_times_mean_free_path_1e-16_ohm_m2": 37.6, "lowest_plasma_frequency_eV": 0.83, "highest_plasma_frequency_eV": 3.59, "resistivity_times_mean_free_path_along_best_axis_1e-16_ohm_m2": 16.9, "resistivity_times_mean_free_path_along_worst_axis_1e-16_ohm_m2": 287}, "structure": {"cell": {"a": 4.305, "b": 5.102, "c": 19.826}, "sites": [["Ba", "2a", 0, 0, 0], ["Ba", "2a", 0, 0, 0.3661], ["Ba", "2b", 0, 0.5, 0.6757], ["Al", "2b", 0, 0.5, 0.2462], ["Ge", "2a", 0, 0, 0.5441], ["Ge", "2a", 0, 0, 0.8143], ["Ge", "2b", 0, 0.5, 0.1181]], "relaxed_in": "r²SCAN", "starting_structure": "a calculated one from the Alexandria database"}, "ground_state": {"method": "r²SCAN", "program": "dft", "energy_above_hull_meV_per_atom": 13, "magnetic_order": "none"}, "notes_on_the_results": {"notes": ["The plasma frequency is 3.59 eV along a, 1.88 along b and 0.83 along c, with a root mean square of 2.39. On their own k-mesh, these sums have 0.38 states per eV and atom at the Fermi level.", "The resistivity times λ is 16.9 × 10⁻¹⁶ Ω m² along a, 58.4 along b and 287 along c, with a harmonic mean of 37.6."]}, "run_times": {"this_property": ["r²SCAN single point with band energies (7 atoms, 200 k-points, bands at 73 k-points): 24 s on 4 vCPUs (AMD EPYC).", "r²SCAN single point with band energies, 4 runs (7 atoms, 200 k-points): from 14 s (bands at 192 k-points) to 21 s (bands at 320 k-points) on 16 vCPUs (AMD EPYC), summing to 70 s.", "BoltzTraP2, band interpolation and Boltzmann transport, 3 runs (7 atoms, 4 bands): from 4 s (73 irreducible k-points) to 4 s (484 irreducible k-points) on 4 vCPUs (AMD EPYC), summing to 12 s.", "Together these used 21 vCPU-minutes."]}}